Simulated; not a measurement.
{"formula": "ScInO3", "space_group": "R-3", "property": "electronic permittivity and Born charges", "method": {"name": "HSE06 perturbation theory, with the ions held, on the structure from r²SCAN", "program": "dft", "known_error": "In our tests of HSE06 on 19 crystals without moments, the electronic permittivity was typically 2% from the measured one, and at worst 35% too low."}, "notes": ["The indices and the reflectance, at normal incidence, hold well below the gap and above the vibrations, and the polarisability is by Clausius and Mossotti's relation. A single permittivity is a mean over directions, and the single index and the reflectance follow from the mean electronic permittivity. The principal indices are listed lowest first, and the birefringence is their spread.", "Tensors have x along a and y in the plane of a and b, and a Born tensor is that of the atom at its site's listed position, with a row for each direction of the field.", "The structure's stability wasn't tested in HSE06.", "The remaining notes are on the crystal's structure and ground state.", "The gap in r²SCAN is typically 20 to 30% too narrow, by our tests."], "values": {"electronic_permittivity": 4.04, "refractive_index": 2.01, "principal_refractive_indices": [1.973, 2.028, 2.028], "birefringence": 0.054, "reflectance_below_the_gap": 0.113, "electronic_polarisability_Å3_per_formula_unit": 7.33, "electronic_permittivity_tensor": [[4.11, 0, 0], [0, 4.11, 0], [0, 0, 3.89]], "born_charges_e": [{"site": "Sc", "mean": 3.78, "tensor": [[3.91, -0.06, 0], [0.06, 3.91, 0], [0, 0, 3.52]]}, {"site": "In", "mean": 3.41, "tensor": [[3.43, 0.05, 0], [-0.05, 3.43, 0], [0, 0, 3.38]]}, {"site": "O", "mean": -2.4, "tensor": [[-2.22, 0, -0.51], [-0.01, -2.68, -0.24], [-0.55, -0.32, -2.3]]}]}, "structure": {"cell": {"a": 5.418, "c": 14.408}, "sites": [["Sc", "6c", 0, 0, 0.1455], ["In", "6c", 0, 0, 0.3579], ["O", "18f", 0.0082, 0.3029, 0.7519]], "relaxed_in": "r²SCAN", "starting_structure": "a calculated one from the Open Quantum Materials Database"}, "ground_state": {"method": "r²SCAN", "program": "dft", "energy_above_hull_meV_per_atom": 37, "magnetic_order": "none"}, "run_times": {"this_property": ["HSE06 single point (10 atoms, 25 k-points): 9 s on 16 vCPUs (AMD EPYC).", "HSE06 DFPT permittivity and Born charges with their ground state, 2 runs (10 atoms): 2.8 min (25 k-points) and 4.7 min (98 k-points) on 16 vCPUs (AMD EPYC).", "Together these used 2.0 vCPU-hours."]}}